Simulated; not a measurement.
{"formula": "Cs3Er3US8", "space_group": "R-3m", "property": "band gap", "method": {"name": "HSE06, without phonons or spin–orbit coupling", "program": "Our DFT code (and our DFT code for the ground state's spin–orbit coupling)", "known_error": "We have no test on such magnets, and in our tests on four magnetic dioxides of actinides HSE06 missed the measured gap by 0.3 eV on average."}, "notes": ["Whether the gap is direct is judged in the zone of the magnetic cell, which is twice as large as the crystal's primitive cell and folds its bands.", "Real 4f levels can lie within the gap, and absorb light below it.", "Spin–orbit coupling, which is left out, splits a partly filled f shell, and may change this gap markedly.", "The remaining notes are on the crystal's structure and ground state.", "Er is calculated as trivalent, with its 4f electrons held in the core, so their moment and levels are left out. Its PAW file is pslibrary's, regenerated with an added f projector that was set by agreement with VASP.", "A partly filled 5f shell has several states in r²SCAN, and a calculation can end in one that is up to 0.1 eV per atom above the lowest, with another gap and another ranking of the magnetic orders.", "The ground state's moments on uranium are the spins alone, without the orbital moments that spin–orbit coupling brings. The real moments on uranium, and their order, may be quite different, or they may vanish.", "r²SCAN puts the filled 5f levels of uranium too high and the empty ones too low, so the real gap may be much wider than r²SCAN's.", "r²SCAN+rVV10 can choose the wrong magnetic order, or give one to a crystal that really has none."], "structure": {"cell": {"a": 7.972, "c": 24.387}, "sites": [["Cs", "9d", 0.5, 0, 0.5], ["Er", "9e", 0.5, 0, 0], ["U", "3a", 0, 0, 0], ["S", "6c", 0, 0, 0.2739], ["S", "18h", 0.1664, 0.8336, 0.0599]], "relaxed_in": "r²SCAN+rVV10", "starting_structure": "a calculated one from the Alexandria database"}, "values": {"band_gap_eV": 2.63, "gap_type": "direct", "least_direct_gap_eV": 2.63, "band_gap_with_spin_orbit_eV": null}, "ground_state": {"method": "r²SCAN+rVV10", "program": "Our DFT code, and our DFT code for spin–orbit coupling", "energy_above_hull_meV_per_atom": 0, "band_gap_eV": 0.81, "band_gap_with_spin_orbit_eV": 0.78, "magnetic_order_without_4f_moments": "antiferromagnetic"}, "notes_on_the_results": {"notes": ["HSE06 with spin–orbit coupling isn't set up here for magnets. The change that the coupling makes in r²SCAN+rVV10 would leave a gap of 2.60 eV, but what it does to this partly filled shell there needn't hold in HSE06.", "The remaining notes are on the crystal's structure and ground state.", "The earlier builds can't add it with PAW files that hold 4f electrons in the core. The runs started from the ground state's moments, but not from its filling of the f orbitals, and may have ended in another. The two runs' gaps are 0.85 eV with the coupling and 0.88 eV without it, and the gap that is given adds that change to the ground state's own. The run with the coupling was started afresh, and also from the state without it. They ended up to 4.1 meV per atom apart, and the lowest is given, though there may be lower states. That one has probably filled other f orbitals than the run without the coupling, so its changes include that. The spins' common axis was held where it started, and another may be lower in energy."]}, "run_times": {"this_property": ["Our DFT code, HSE06 single point with band energies, with its SCF unconverged, 2 runs (30 atoms, 8 k-points, bands at 5 k-points, spin-polarised): 3.0 to 4.1 min each on 32 vCPUs (Intel Xeon).", "Our DFT code, PBEsol+U single point, 2 runs (30 atoms, 4 k-points, spin-polarised): 37 s to 12 min each on 4 vCPUs (Intel Xeon).", "Our DFT code, PBEsol+U search for the lowest filling of the orbitals (30 atoms, 4 k-points, spin-polarised, light settings): 9.7 min on 4 vCPUs (Intel Xeon).", "Our DFT code, HSE06 single point with band energies (30 atoms, 8 k-points, bands at 5 k-points, spin-polarised): 32 min on 32 vCPUs (Intel Xeon).", "Together these used 22 vCPU-hours."]}}